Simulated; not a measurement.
{"formula": "NaGdTiO4", "space_group": "Pbcm", "property": "electronic permittivity and Born charges", "method": {"name": "HSE06 perturbation theory, with the ions held, on the structure from r²SCAN, in its magnetic order", "program": "dft", "known_error": "In our tests of HSE06 on 15 magnetic insulators, beside four in which it gave no value or didn't finish, the electronic permittivity was typically 6% from the measured one, and no crystal's mean error was much over 10%, except in two compounds of Eu, whose values were 20 and 51% too high."}, "notes": ["The indices and the reflectance, at normal incidence, hold well below the gap and above the vibrations, and the polarisability is by Clausius and Mossotti's relation. A single permittivity is a mean over directions, and the single index and the reflectance follow from the mean electronic permittivity. The principal indices are listed lowest first, and the birefringence is their spread.", "Tensors have x along a and y in the plane of a and b, and a Born tensor is that of the atom at its site's listed position, with a row for each direction of the field. An element's sites are numbered in the structure's order.", "The remaining notes are on the crystal's structure and ground state.", "In a wide-gap oxide of Ti, V, Nb, Ta, Mo or W, the gap in r²SCAN is typically 0 to 15% below the measured edge of absorption, by our tests.", "r²SCAN can choose the wrong magnetic order, or give one to a crystal that really has none."], "caution": "Some of these results are doubtful; see the notes after them.", "values": {"electronic_permittivity": 3.87, "refractive_index": 1.97, "principal_refractive_indices": [1.918, 1.981, 2.003], "birefringence": 0.085, "reflectance_below_the_gap": 0.106, "electronic_polarisability_Å3_per_formula_unit": 10.3, "electronic_permittivity_tensor": [[3.68, 0, 0], [0, 4.01, 0], [0, 0, 3.92]], "born_charges_e": [{"site": "Na", "mean": 1.22, "tensor": [[1.5, -0.07, 0], [0.02, 1.08, 0], [0, 0, 1.09]]}, {"site": "Gd", "mean": 3.58, "tensor": [[3.42, 0.1, 0], [-0.01, 3.8, 0], [0, 0, 3.51]]}, {"site": "Ti", "mean": 4.86, "tensor": [[3.97, -0.24, 0], [0.09, 5.38, 0], [0, 0, 5.24]]}, {"site": "O1", "mean": -2.65, "tensor": [[-1.45, 0, 0], [0, -3.28, -1.28], [0, -1.45, -3.23]]}, {"site": "O2", "mean": -2.62, "tensor": [[-1.47, 0, 0], [0, -3.29, 1.01], [0, 0.96, -3.09]]}, {"site": "O3", "mean": -1.97, "tensor": [[-3.48, 0.15, 0], [0.24, -1.23, 0], [0, 0, -1.21]]}, {"site": "O4", "mean": -2.42, "tensor": [[-2.49, -0.32, 0], [-0.4, -2.47, 0], [0, 0, -2.29]]}]}, "structure": {"cell": {"a": 12.571, "b": 5.353, "c": 5.252}, "sites": [["Na", "4d", 0.0854, 0.0016, 0.25], ["Gd", "4d", 0.3929, 0.0203, 0.25], ["Ti", "4d", 0.2329, 0.5073, 0.25], ["O", "4c", 0.2564, 0.25, 0], ["O", "4c", 0.7181, 0.25, 0], ["O", "4d", 0.0951, 0.5399, 0.25], ["O", "4d", 0.4334, 0.4417, 0.25]], "relaxed_in": "r²SCAN", "starting_structure": "a calculated one from the Materials Project"}, "ground_state": {"method": "r²SCAN", "program": "dft", "energy_above_hull_meV_per_atom": 13, "magnetic_order": "antiferromagnetic"}, "notes_on_the_results": {"notes": ["Those differ slightly, which adds to the error of any difference between the runs, and can by itself fail a check.", "The field's k-mesh was a little too coarse. So HSE06's response is corrected by half of the change that PBEsol shows from that mesh to a converged one, since HSE06's electronic permittivity changed by about that share in our tests. Uncorrected, the mean electronic permittivity is 3.83.", "The structure's stability wasn't tested in HSE06. In r²SCAN a vibration at Γ is imaginary, at 82i cm⁻¹."]}, "run_times": {"this_property": ["HSE06 single point (28 atoms, 8 k-points, spin-polarised): 49 s on 16 vCPUs (AMD EPYC).", "HSE06 DFPT permittivity and Born charges with their ground state (28 atoms, 8 k-points, spin-polarised): 30 min on 16 vCPUs (AMD EPYC).", "PBEsol single point (28 atoms, 36 k-points, spin-polarised): 48 s on 4 vCPUs (Intel Xeon 6975P-C).", "PBEsol single point (28 atoms, 100 k-points, spin-polarised): 25 s on 16 vCPUs (AMD EPYC).", "PBEsol single point with band energies, 2 runs (28 atoms, 100 k-points, spin-polarised): 26 s (bands at 4 k-points) and 52 s (bands at 70 k-points) on 16 vCPUs (AMD EPYC).", "PBEsol DFPT permittivity and Born charges with their ground state (28 atoms, 8 k-points, spin-polarised): 98 s on 16 vCPUs (AMD EPYC).", "PBEsol DFPT permittivity and Born charges with their ground state (28 atoms, 48 k-points, further k-points of its own for the field's response, spin-polarised): 89 s on 16 vCPUs (AMD EPYC).", "Together these used 9.4 vCPU-hours."]}}